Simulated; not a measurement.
{"formula": "CaV2Ga4", "space_group": "I4/mmm", "property": "orbital make-up of the electronic states", "method": {"name": "r²SCAN, with Löwdin's projections of the states", "program": "our DFT code", "known_error": "In our tests on 61 crystals, our DFT code and VASP agreed within 0.05 eV on a centre and 1 point on a share nine times in ten, but another choice of orbitals often changes a share by 10 to 60% of itself, and typically moves a centre by 0.1 eV, or by 0.3 for an early metal's d and 0.7 for a metal's p."}, "notes": ["Our DFT code projects the states on free atoms' orbitals, made orthogonal by Löwdin's method, and our own script averages over energy, so counts and shares are approximate.", "A shell's centre is the mean energy of the middle 80% of its filled states, over all its element's atoms, and its marks are the means around their 10% and 90% points. Its count includes its share of the bonds, so a formally empty shell has one too.", "Energies are from the Fermi level, and states are counted down to −17 eV. A shell may have gaps between its marks, so its centre is a mean and needn't be a level. Weight in a distant band can pull a mark far out, and the centre too.", "Densities of states are of both spins, and are converged to about 5%, except beside narrow peaks and in dips. Those at the Fermi level are averaged over about 0.1 eV, so beside a steep edge they take in its tail.", "The rest of the states lies in shells that aren't named, such as most elements' outer s, or in no orbital, as between the atoms. Most metals' empty p shells aren't projected on, so their neighbours' counts and shares take in part of that weight.", "The empty d shell of Ca is projected on for the shares, and not for the counts.", "The d shell of Ca is wide enough to take in part of the neighbours' states, so its weight at the Fermi level can be too high.", "The remaining notes are on the crystal's structure and ground state.", "r²SCAN can give a metal moments that are too large, or that the real one lacks, and can choose the wrong order."], "structure": {"cell": {"a": 6.657, "c": 5.314}, "sites": [["Ca", "2a", 0, 0, 0], ["V", "4d", 0, 0.5, 0.25], ["Ga", "8h", 0.303, 0.303, 0]], "relaxed_in": "r²SCAN", "starting_structure": "a calculated one, made by putting other elements into a structure from the Materials Project or the Crystallography Open Database and relaxing it with the learned potential PET-OMat"}, "values": {"filled_shells": {"V 3d": {"electrons_per_atom": 4.0, "centre_eV": -1.5, "lower_mark_eV": -3.7, "upper_mark_eV": -0.6}, "Ga 4s": {"electrons_per_atom": 1.1, "centre_eV": -6.9, "lower_mark_eV": -9.6, "upper_mark_eV": -3.0}, "Ga 4p": {"electrons_per_atom": 2.4, "centre_eV": -3.24, "lower_mark_eV": -7.6, "upper_mark_eV": -1.0}}, "states_at_the_fermi_level_per_eV_per_atom": 0.19, "mean_states_per_eV_per_atom_in_ranges_from_the_fermi_level": {"−1.5 to 0 eV": 0.68, "−0.3 to 0 eV": 0.23, "0 to 0.3 eV": 0.18, "0 to 1.5 eV": 0.5}, "shares_at_the_fermi_level_percent": {"V 3d": 50, "Ga 4p": 28, "Ca 3d": 10, "Ga 4s": 5, "the rest": 7}, "states_at_the_fermi_level_per_eV_per_atom_of_its_element": {"Ca 3d": 0.13, "V 3d": 0.32, "Ga 4s": 0.018, "Ga 4p": 0.091}}, "ground_state": {"method": "r²SCAN", "program": "our DFT code", "energy_above_hull_meV_per_atom": 0, "magnetic_order": "antiferromagnetic"}, "notes_on_the_results": {"notes": ["Within 1.5 eV of the Fermi level the density of states, per eV and atom and averaged over about 0.1 eV, is highest (1.23) at −1.10 eV. It stays above half of that from −1.43 to −0.68 eV. Within 1.5 eV of the Fermi level it is lowest (0.17) at +0.10 eV."]}, "run_times": {"this_property": ["Our DFT code, r²SCAN single point with density of states, 2 runs (14 atoms, 252 k-points, 1,300-point k-mesh for the density of states, spin-polarised): 29 to 31 s each on 16 vCPUs (AMD EPYC).", "Of these, the runs added for the analysis of the shells (methods run: r²SCAN) used 7.7 vCPU-minutes.", "Of these, the runs added for the analysis of the Fermi level (methods run: r²SCAN) used 8.3 vCPU-minutes.", "A calculation may also rest on runs that weren't added for it."]}}